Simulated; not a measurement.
{"material": "amorphous SiO₂/largely crystalline HfO₂ with an oxide layer of 75% Na and 25% Li", "family": "dipole layers between amorphous silica and largely crystalline hafnia", "design": {"dopant": "Li", "codopant": "Na", "share": 75}, "added_cations_1e14_per_cm2": {"Li": 1.81, "Na": 5.44}, "method": "Learned potentials made this structure. NEP89 quenched the two films, and PET-MAD relaxed them, and then, with every mass set to 25 u, melted the middle of the stack at 5000 K, held it at 3200 K for 4.5 ps, cooled it to 1400 K in 9 ps and then to 100 K, and relaxed it. r²SCAN at 500 eV (PAW, Γ point, dipole correction) then relaxed it for up to 12 steps, towards 0.12 eV/Å. Atoms tagged 0 stayed where the potentials put them, and those tagged 2 moved as one body. The undoped stacks' and crystalline oxides' values were calculated beforehand in the DFT code, with the same PAW files. A threshold shift is the vacuum step of a blank, which is the same stack with a layer of HfO₂, less this stack's.", "check_against_measurements": "This method missed its check: for six elements, differences between mean shifts were 0.32 V off, where 0.25 was allowed and predicting no change gives 0.44. That supports a large change's direction, and not its size. The other quantities are unchecked. No measured shift was compared for Li. No measured shift was compared for Na.", "limits": "There is no silicon channel, gate metal or fixed charge, and the layer was put at the interface by hand. The potentials have no explicit long-range electrostatics. PET-MAD's energies favour large dipoles more than r²SCAN's do, so it probably exaggerates differences between layers. The slab's free faces can set its gap. The melt's height is fixed by an assumed volume for each oxide, which the added thickness mostly repeats.", "note": "This is one small glass. Its step scatters from glass to glass by 0.6 to 1.2 V, depending on the layer, so only the mean of many is a prediction. A state's shares are as the DFT code divides it among the atoms, and another division would give other shares.", "zero_of_the_shifts": "The blank only adds HfO₂ to HfO₂, which should shift nothing, yet its vacuum step lies 0.26 ± 0.05 V from that of the stack with no layer, for an unknown cause. So the zero of these shifts is unsure by about that much, and those from the blank were mostly more negative than the measured ones.", "threshold_shift_of_all_cells_V": {"mean": -1.454, "standard_error": 0.088, "cells": 125, "mean_from_the_stack_with_no_layer": -1.189}, "r2SCAN": {"vacuum_step_hafnia_less_silica_eV": 0.699, "slab_gap_eV": 3.276, "highest_filled_state_shares": {"Si": 0.0, "O": 0.95, "Hf": 0.05, "Na": 0.0, "Li": 0.0}, "lowest_empty_state_shares": {"Si": 0.21, "O": 0.67, "Hf": 0.01, "Na": 0.1, "Li": 0.01}, "threshold_shift_V": -3.101, "largest_force_left_eV_per_angstrom": 0.084, "dopants": {"Li": {"effective_coordination_number": 3.43, "oxygen_bond_angstrom": 1.963, "share_of_its_oxygens_on_Si": 0.33, "share_of_its_oxygens_on_Hf": 0.67}, "Na": {"effective_coordination_number": 4.1, "oxygen_bond_angstrom": 2.375, "share_of_its_oxygens_on_Si": 0.59, "share_of_its_oxygens_on_Hf": 0.56}}, "Si_O_Si_bridges": 43, "oxygens_on_one_Si": 10, "O_O_bonds": 0}, "structure_from_the_learned_potentials": {"cell_angstrom": [10.5, 10.5, 28.0], "elements": "Si O O O O O Si Si Si O O Si O O O O Si O Si O O Si Si O O O Si O O Si O O Si Si O Si O Si O O Si Si Si O O O O O Si O O O O O O O O O Si O O O Si O Si O Si O O O Si O Hf Hf Hf O O O O O O O O O O O O Hf Hf Hf O O Hf Hf Hf O Hf Hf O Hf Hf O O O O O Hf O O O Hf Hf O Hf O O O Hf O Hf O O O O O O O O Hf O O O O O O Hf Hf Hf O Hf O O O O O Na Na O O Na Li O Na Na Na Li", "tags": "111000101110100101011000000101000111100011001001010100101011011010010101222211222112211111121122212121211122111121112212211112222212212122211122111111111111", "positions_angstrom": [[8.734, 5.66, 11.408], [9.052, 5.242, 9.862], [4.784, 9.635, 9.884], [1.648, 9.165, 5.627], [3.771, 7.743, 5.249], [7.476, 1.032, 5.89], [2.336, 1.922, 12.156], [8.667, 5.42, 8.303], [5.975, 4.422, 12.494], [1.523, 0.475, 12.226], [2.03, 9.343, 10.37], [5.131, 8.196, 6.036], [10.107, 9.0, 11.454], [7.151, 5.95, 8.184], [3.136, 3.356, 7.193], [5.426, 3.649, 11.15], [9.757, 3.975, 6.281], [9.69, 1.252, 16.819], [4.71, 3.02, 7.165], [6.124, 1.18, 10.432], [1.935, 4.405, 9.265], [0.182, 9.459, 6.243], [2.316, 7.725, 5.946], [6.136, 0.165, 7.912], [9.752, 8.157, 5.906], [8.655, 4.036, 7.47], [6.038, 0.501, 6.353], [3.899, 8.996, 12.276], [9.465, 2.635, 5.476], [0.918, 4.418, 12.742], [4.958, 1.707, 6.227], [1.26, 6.576, 5.526], [10.224, 6.617, 6.091], [3.611, 8.923, 10.747], [2.959, 2.115, 13.624], [4.996, 2.347, 10.285], [7.461, 4.951, 12.091], [5.891, 5.716, 7.195], [1.317, 1.88, 8.494], [0.708, 3.971, 6.998], [6.209, 10.314, 9.512], [3.48, 5.731, 13.635], [0.189, 0.71, 8.653], [9.818, 6.382, 7.662], [7.783, 9.554, 12.55], [0.458, 9.828, 7.819], [9.933, 0.17, 5.527], [3.553, 1.889, 10.987], [9.016, 1.282, 6.244], [1.236, 3.084, 11.841], [6.062, 6.858, 6.02], [10.397, 0.566, 10.193], [9.345, 1.273, 7.864], [4.539, 5.926, 8.086], [3.562, 7.426, 9.959], [2.402, 7.455, 7.556], [8.344, 7.235, 11.327], [9.585, 5.311, 5.353], [0.778, 10.082, 11.103], [2.265, 5.366, 12.548], [4.741, 8.423, 7.607], [9.688, 0.374, 14.094], [8.443, 8.85, 11.272], [5.104, 2.772, 8.709], [8.318, 10.007, 14.028], [5.697, 9.625, 5.53], [1.774, 3.389, 8.063], [10.108, 5.273, 12.204], [5.662, 4.224, 6.595], [4.861, 5.62, 12.7], [3.788, 7.325, 8.363], [7.556, 9.453, 9.996], [4.4, 4.516, 22.311], [7.9, 9.769, 22.329], [6.15, 1.852, 21.214], [7.9, 0.737, 20.937], [1.479, 9.997, 18.157], [6.484, 8.529, 16.978], [6.151, 8.474, 22.698], [4.401, 3.263, 20.726], [7.903, 8.518, 20.744], [6.112, 5.888, 15.898], [2.684, 2.006, 19.066], [6.148, 5.664, 22.744], [6.146, 0.418, 22.75], [1.185, 3.496, 17.303], [7.037, 0.244, 14.683], [5.222, 6.786, 17.448], [3.075, 9.864, 16.642], [10.273, 10.043, 15.878], [4.519, 0.533, 17.638], [4.4, 0.736, 20.929], [0.173, 4.925, 18.308], [0.949, 1.509, 18.131], [4.399, 9.771, 22.326], [0.899, 0.737, 20.93], [0.9, 4.518, 22.316], [8.152, 2.128, 17.944], [4.402, 8.516, 20.742], [7.864, 8.66, 18.548], [7.898, 4.516, 22.314], [3.581, 4.607, 14.826], [2.65, 0.42, 22.747], [1.455, 8.979, 15.644], [8.838, 8.778, 14.969], [1.749, 1.107, 16.146], [2.651, 7.106, 21.223], [9.646, 3.224, 22.689], [3.944, 2.773, 16.423], [9.772, 1.848, 19.169], [4.502, 2.607, 18.419], [0.842, 8.055, 18.574], [9.653, 8.477, 22.7], [5.494, 3.978, 15.761], [8.927, 4.152, 17.886], [2.347, 7.0, 19.13], [7.9, 5.992, 20.931], [9.649, 1.855, 21.218], [6.457, 7.084, 19.011], [9.651, 7.108, 21.224], [2.652, 5.665, 22.744], [3.676, 7.966, 17.021], [9.556, 8.899, 17.487], [9.611, 7.038, 19.154], [4.489, 9.976, 15.225], [2.651, 3.225, 22.682], [0.895, 3.264, 20.732], [9.651, 0.42, 22.751], [2.65, 1.854, 21.212], [7.899, 3.265, 20.729], [6.64, 2.405, 16.51], [9.65, 5.665, 22.744], [0.901, 5.989, 20.93], [0.589, 6.387, 17.116], [0.9, 8.515, 20.742], [6.105, 10.495, 16.459], [0.9, 9.771, 22.325], [6.15, 7.107, 21.222], [6.148, 3.222, 22.683], [2.207, 2.972, 15.388], [5.002, 4.63, 17.846], [6.329, 2.243, 19.101], [4.401, 5.99, 20.925], [2.65, 8.477, 22.696], [7.481, 0.097, 18.063], [3.572, 5.098, 10.548], [7.1, 4.794, 19.15], [3.226, 7.141, 14.278], [0.825, 4.019, 14.294], [8.947, 6.759, 15.879], [2.189, 7.133, 15.908], [6.018, 3.516, 13.808], [2.02, 8.909, 13.516], [0.953, 6.374, 9.355], [5.154, 0.937, 13.448], [4.536, 8.472, 13.965]]}, "structure_after_r2SCAN": {"cell_angstrom": [10.5, 10.5, 28.0], "elements": "Si O O O O O Si Si Si O O Si O O O O Si O Si O O Si Si O O O Si O O Si O O Si Si O Si O Si O O Si Si Si O O O O O Si O O O O O O O O O Si O O O Si O Si O Si O O O Si O Hf Hf Hf O O O O O O O O O O O O Hf Hf Hf O O Hf Hf Hf O Hf Hf O Hf Hf O O O O O Hf O O O Hf Hf O Hf O O O Hf O Hf O O O O O O O O Hf O O O O O O Hf Hf Hf O Hf O O O O O Na Na O O Na Li O Na Na Na Li", "tags": "111000101110100101011000000101000111100011001001010100101011011010010101222211222112211111121122212121211122111121112212211112222212212122211122111111111111", "positions_angstrom": [[8.787, 5.638, 11.396], [9.065, 5.199, 9.845], [4.866, 9.587, 9.888], [1.648, 9.165, 5.627], [3.771, 7.743, 5.249], [7.476, 1.032, 5.89], [2.393, 1.915, 12.16], [8.667, 5.42, 8.303], [6.028, 4.402, 12.479], [1.569, 0.475, 12.207], [2.099, 9.413, 10.301], [5.131, 8.196, 6.036], [10.191, 8.962, 11.374], [7.151, 5.95, 8.184], [3.136, 3.356, 7.193], [5.504, 3.643, 11.115], [9.757, 3.975, 6.281], [9.717, 1.256, 16.757], [4.71, 3.02, 7.165], [6.181, 1.171, 10.405], [1.945, 4.411, 9.257], [0.182, 9.459, 6.243], [2.316, 7.725, 5.946], [6.136, 0.165, 7.912], [9.752, 8.157, 5.906], [8.655, 4.036, 7.47], [6.038, 0.501, 6.353], [3.907, 8.998, 12.263], [9.465, 2.635, 5.476], [0.987, 4.408, 12.72], [4.958, 1.707, 6.227], [1.26, 6.576, 5.526], [10.224, 6.617, 6.091], [3.648, 8.93, 10.733], [3.008, 2.112, 13.619], [5.046, 2.333, 10.282], [7.515, 4.95, 12.093], [5.891, 5.716, 7.195], [1.317, 1.88, 8.494], [0.708, 3.971, 6.998], [6.266, 10.298, 9.508], [3.544, 5.726, 13.615], [0.189, 0.71, 8.653], [9.818, 6.382, 7.662], [7.862, 9.524, 12.492], [0.458, 9.828, 7.819], [9.933, 0.17, 5.527], [3.611, 1.878, 10.985], [9.016, 1.282, 6.244], [1.302, 3.078, 11.813], [6.062, 6.858, 6.02], [10.414, 0.574, 10.194], [9.345, 1.273, 7.864], [4.539, 5.926, 8.086], [3.562, 7.427, 9.955], [2.402, 7.455, 7.556], [8.418, 7.214, 11.261], [9.585, 5.311, 5.353], [0.834, 10.093, 11.076], [2.322, 5.368, 12.527], [4.741, 8.423, 7.607], [9.746, 0.34, 14.027], [8.521, 8.828, 11.22], [5.104, 2.772, 8.709], [8.376, 9.972, 13.982], [5.697, 9.625, 5.53], [1.774, 3.389, 8.063], [10.184, 5.264, 12.148], [5.662, 4.224, 6.595], [4.916, 5.6, 12.665], [3.788, 7.325, 8.363], [7.632, 9.44, 9.938], [4.415, 4.477, 22.25], [7.915, 9.729, 22.268], [6.164, 1.812, 21.153], [7.915, 0.697, 20.875], [1.505, 10.0, 18.12], [6.534, 8.521, 16.91], [6.166, 8.435, 22.637], [4.416, 3.224, 20.665], [7.918, 8.479, 20.682], [6.189, 5.865, 15.822], [2.705, 1.984, 19.016], [6.162, 5.624, 22.682], [6.161, 0.378, 22.689], [1.23, 3.507, 17.259], [7.086, 0.194, 14.625], [5.292, 6.778, 17.367], [3.13, 9.863, 16.632], [10.324, 10.041, 15.841], [4.569, 0.523, 17.612], [4.415, 0.696, 20.868], [0.228, 4.99, 18.261], [0.97, 1.509, 18.107], [4.414, 9.731, 22.264], [0.914, 0.698, 20.868], [0.914, 4.478, 22.255], [8.197, 2.133, 17.894], [4.417, 8.476, 20.681], [7.887, 8.651, 18.495], [7.913, 4.476, 22.253], [3.639, 4.598, 14.792], [2.664, 0.381, 22.686], [1.509, 8.978, 15.624], [8.898, 8.743, 14.911], [1.777, 1.102, 16.114], [2.666, 7.067, 21.162], [9.661, 3.185, 22.628], [3.982, 2.767, 16.396], [9.776, 1.783, 19.116], [4.523, 2.592, 18.398], [0.858, 8.057, 18.52], [9.668, 8.437, 22.638], [5.538, 3.956, 15.739], [8.99, 4.148, 17.868], [2.287, 6.882, 19.04], [7.915, 5.952, 20.87], [9.664, 1.815, 21.157], [6.489, 7.056, 18.943], [9.666, 7.068, 21.163], [2.666, 5.625, 22.683], [3.728, 7.967, 17.002], [9.588, 8.896, 17.443], [9.65, 6.983, 19.08], [4.52, 10.004, 15.197], [2.666, 3.185, 22.62], [0.91, 3.225, 20.671], [9.666, 0.38, 22.689], [2.665, 1.814, 21.151], [7.914, 3.225, 20.668], [6.678, 2.353, 16.43], [9.664, 5.625, 22.683], [0.916, 5.95, 20.869], [0.592, 6.394, 17.0], [0.915, 8.475, 20.681], [6.155, 10.514, 16.425], [0.914, 9.732, 22.264], [6.165, 7.067, 21.161], [6.163, 3.183, 22.622], [2.233, 2.977, 15.417], [5.062, 4.625, 17.78], [6.355, 2.221, 19.032], [4.416, 5.95, 20.864], [2.665, 8.437, 22.635], [7.533, 0.081, 18.004], [3.611, 5.076, 10.552], [7.132, 4.772, 19.102], [3.31, 7.142, 14.25], [0.871, 4.01, 14.263], [8.896, 6.73, 15.868], [2.226, 7.145, 15.88], [6.052, 3.47, 13.77], [2.07, 8.898, 13.518], [0.936, 6.344, 9.463], [5.187, 1.026, 13.512], [4.595, 8.499, 13.957]]}, "run_times": ["melt and quench of 2 cells with the learned potential PET-MAD, 64 runs (156 atoms): 2,071 to 7,393 s each on 4 vCPUs (AMD EPYC, Intel Xeon).", "r²SCAN relaxation, 126 runs (156 atoms): 105 to 1,042 s each on 16 vCPUs (AMD EPYC, Intel Xeon).", "HSE06 single point, 4 runs (156 atoms): 309 to 415 s each on 16 vCPUs (AMD EPYC)."]}